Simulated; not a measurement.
{"formula": "Sc2Fe5GaB2", "space_group": "P4/mbm", "property": "relaxed structure and formation energy", "method": {"name": "r²SCAN", "program": "dft", "known_error": "On magnetic metals in our tests, it missed measured formation enthalpies by 0.08 eV per atom and volumes by 2% on average. Its competing phases and elements may have used any of our builds. Put on one zero, their energies agreed within 0.13 meV per atom in nine of ten, but about one magnetic run in fifty ended in another state."}, "notes": ["A learned potential took the relaxation's first steps, and DFT finished it. No distortion of lower symmetry was looked for, except any that an order of spins or orbitals brings, so the crystal may be unstable against one.", "The hull is built from a list of measured and predicted phases of these elements, in the same method. Most of those were relaxed by a learned potential and then loosely by DFT, which in a few left the potential's cell as it was.", "In our tests the cohesive energies of 22 transition metals missed by 0.4 eV per atom on average, and a compound carries its elements' errors in proportion.", "The states at the Fermi level are averaged over about 0.1 eV.", "A label such as Fe1 counts that element's sites, in the structure's order.", "Our list of phases has no other structure of this formula, so none was compared.", "r²SCAN puts the magnetic metals Cr, Fe and Co too low in energy beside many of their compounds, so one that has been made can seem unstable, most of all where that element is among its competing phases. In our tests, the formation energies of CoSb, Co₂P, Zr₂Co, HfCo₂, FeGe, FeSi and Cr₃Si lay about 0.1 to 0.2 eV per atom above measured ones, but those of Pt's alloys with Cr or Fe (CrPt₃, FePt, FePt₃ and Fe₃Pt) lay about as far below.", "r²SCAN can give a metal moments that are too large, or that the real one lacks, and can choose the wrong order."], "values": {"formation_energy_eV_per_atom": -0.229, "energy_above_hull_meV_per_atom": 178, "cohesive_energy_eV_per_atom": 4.89, "band_gap_eV": 0.0, "states_at_fermi_level_per_eV_per_atom": 0.45, "unenhanced_sommerfeld_coefficient_mJ_per_K2_per_mol_of_atoms": 1.05, "density_g_per_cm3": 6.44, "volume_Å3_per_atom": 11.87, "magnetic_order": "ferromagnetic", "kind_of_order_is_decided_in_this_method": true, "net_moment_μB_per_formula_unit": 7.68, "dimensions_of_bonding": 3, "is_polar": false, "nearest_neighbours_Å": {"Fe–B": 2.14, "Sc–B": 2.48, "Fe–Ga": 2.57}, "neighbours": {"Sc": "3 B (1 at 2.48 and 2 at 2.62 Å), 10 Fe (2 at 2.70, 4 at 2.75 and 4 at 2.77 Å), 2 Ga at 3.18 Å and 2 Sc at 3.18 Å", "Fe1": "4 B at 2.15 Å, 4 Fe at 2.45 Å and 4 Sc at 2.70 Å", "Fe2": "2 B at 2.14 Å (96° apart), 4 Fe (1 at 2.45, 1 at 2.56 and 2 at 2.86 Å), 2 Ga at 2.57 Å and 4 Sc (2 at 2.75 and 2 at 2.77 Å)", "Ga": "8 Fe at 2.57 Å, 4 Sc at 3.18 Å and 2 Ga at 3.18 Å", "B": "6 Fe (4 at 2.14 and 2 at 2.15 Å) and 3 Sc (1 at 2.48 and 2 at 2.62 Å)"}, "lowest_mixture_of_other_formulas": [{"formula": "Fe", "share_of_atoms": 0.5}, {"formula": "ScB2", "space_group": "P6/mmm", "share_of_atoms": 0.3, "formation_energy_eV_per_atom": -0.903, "structure_is_from": "the Materials Project"}, {"formula": "ScGa", "space_group": "Cmcm", "share_of_atoms": 0.2, "formation_energy_eV_per_atom": -0.683, "structure_is_from": "the Materials Project"}], "energy_above_that_mixture_meV_per_atom": 178}, "structure": {"cell": {"a": 8.641, "c": 3.18}, "sites": [["Sc", "4g", 0.1784, 0.6784, 0], ["Fe", "2c", 0, 0.5, 0.5], ["Fe", "8j", 0.0659, 0.2246, 0.5], ["Ga", "2a", 0, 0, 0], ["B", "4g", 0.3812, 0.8812, 0]], "relaxed_in": "r²SCAN", "before_relaxation": {"source": "a calculated one from the Alexandria database", "space_group": "P4/mbm", "cell": {"a": 8.712, "c": 3.077}, "sites": [["Sc", "4g", 0.1753, 0.6753, 0], ["Fe", "2c", 0, 0.5, 0.5], ["Fe", "8j", 0.0686, 0.2218, 0.5], ["Ga", "2a", 0, 0, 0], ["B", "4g", 0.3787, 0.8787, 0]]}}, "notes_on_the_results": {"notes": ["The formation energy is relative to hcp Sc (ferromagnetic in r²SCAN, unlike the real metal; the moments lower that metal by about 40 meV per Sc atom), ferromagnetic bcc Fe, α-Ga and α-rhombohedral B."]}, "run_times": {"relaxation_and_ground_state": ["The learned potential PET-OMat, first guess at the structure, which DFT may not use (20 atoms): 11 s on 4 vCPUs (AMD EPYC).", "r²SCAN single point, 3 runs (20 atoms, spin-polarised): from 74 s (40 k-points) to 2.3 min (112 k-points, light settings) on 4 vCPUs (Intel Xeon), summing to 4.8 min.", "r²SCAN relaxation, 6 runs (spin-polarised): from 27 s (20 atoms, 162 k-points, 7 steps) to 3.3 min (80 atoms, 36 k-points, 6 steps) on 16 vCPUs, summing to 12 min.", "r²SCAN single point, 6 runs: from 21 s (20 atoms, 126 k-points, light settings) to 1.9 min (20 atoms, 126 k-points, spin-polarised, light settings) on 4 vCPUs (Intel Xeon), summing to 5.0 min.", "r²SCAN single point, 18 runs (spin-polarised): from 11 s (20 atoms, 126 k-points, light settings) to 2.4 min (40 atoms, 180 k-points) on 16 vCPUs (Intel Xeon), summing to 13 min.", "r²SCAN single point with band energies (20 atoms, 400 k-points, bands at 118 k-points, spin-polarised): 78 s on 16 vCPUs (Intel Xeon).", "Together these used 7.6 vCPU-hours."]}}